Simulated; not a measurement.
{"material": "amorphous Al₀.₆Hf₀.₄O₁.₇ on Si", "family": "amorphous insulators on silicon, germanium and other cubic channels", "design": {"channel": "Si", "host": "Al", "guest": "Hf", "share": 0.4, "nitrogen": 0}, "what": "one cell of amorphous Al₀.₆Hf₀.₄O₁.₇", "formula": "Al24Hf16O68", "method": "Quenched from the melt with the learned potential PET-MAD, which also gave the vibrations, and relaxed with its cell in r²SCAN (our DFT code). The gap with vibrations is from one snapshot, so its difference from the gap at rest is noisy. A gap is at Γ. It passes over one filled level for every 20 anions, and up to as many empty ones that are spread over fewer than ten atoms. The optical permittivity is from r²SCAN in VASP.", "check_against_measurements": {"summary": "This method failed its check, against internal photoemission from one group on 12 channels and photoemission from seven groups on silicon. Between channels, a change in the insulator's conduction edge over the channel's valence edge was 0.68 eV off (root mean square), where 0.5 was allowed and predicting no change gives 0.70. A change of insulator was 0.69 eV off for electrons, against 0.64, and 0.87 for holes, against 0.92. Without silica, both were about twice as far off as predicting no change. Against internal photoemission, the conduction edges of insulators other than silica lay 0.5 eV too low on silicon, on average, and 0.5 eV too high on germanium. Barriers for holes were 0.7 eV too high on average, and Al₂O₃'s and HfO₂'s on silicon 0.9 to 2.3 eV too high. Nine of the alloy channels weren't compared, SiGe among them. The channel's gap, which the barrier for electrons subtracts, is unchecked, as are the density, the permittivity and the bonds.", "properties": {}}, "caveats": ["By our own rule, a cell is partly crystallised if its cations' strongest Bragg peak is over half a perfect crystal's. Glassy ones have 0.15 to 0.4 of it, and some lie between.", "The hybrid's gaps of these glasses can miss those of real films by about 2 eV either way. Silica's is 9.9 eV against a measured 8.9 (Afanas'ev and Stesmans, 2000)."], "quench_ps": 13.8, "partly_crystallised": false, "density_g_cm3": 5.532, "optical_permittivity_zz": 3.193, "gap_ev": {"r2scan": 4.42, "hse06": 5.5, "dielectric_dependent_pbe0": 6.861, "dielectric_dependent_pbe0_with_vibrations": 6.713}, "cations": {"Al": {"anions_around": 4.333, "median_bond_angstrom": 1.79}, "Hf": {"anions_around": 6.125, "median_bond_angstrom": 2.109}}, "largest_force_left_ev_angstrom": 0.037, "structure_from_learned_potential": {"lattice_angstrom": [[11.085, 0.0, 0.0], [0.0, 11.085, 0.0], [0.0, 0.0, 11.085]], "sites_fractional": [["Hf", 0.856, 0.1259, 0.8857], ["Al", 0.2473, 0.87, 0.192], ["Hf", 0.1628, 0.1201, 0.7091], ["O", 0.0717, 0.1366, 0.3482], ["Al", 0.4613, 0.0899, 0.3466], ["O", 0.4184, 0.7203, 0.7529], ["Al", 0.9439, 0.6495, 0.244], ["Hf", 0.3029, 0.8454, 0.694], ["O", 0.5889, 0.1832, 0.3361], ["O", 0.6235, 0.4872, 0.6843], ["O", 0.9447, 0.34, 0.153], ["Hf", 0.6618, 0.8951, 0.8131], ["O", 0.5593, 0.7457, 0.0948], ["O", 0.4086, 0.3854, 0.7321], ["O", 0.801, 0.5935, 0.5527], ["O", 0.1893, 0.0622, 0.5348], ["Hf", 0.1605, 0.6561, 0.0535], ["O", 0.6743, 0.7494, 0.6976], ["Al", 0.5322, 0.2654, 0.0119], ["Hf", 0.7809, 0.3927, 0.2125], ["Al", 0.1153, 0.6018, 0.6204], ["Al", 0.8741, 0.2406, 0.6486], ["O", 0.0472, 0.5242, 0.9666], ["O", 0.7858, 0.0118, 0.7569], ["Hf", 0.0811, 0.3482, 0.0022], ["O", 0.8059, 0.2211, 0.301], ["O", 0.2069, 0.0933, 0.8882], ["Al", 0.295, 0.7832, 0.4052], ["Al", 0.9049, 0.497, 0.4749], ["O", 0.3971, 0.1709, 0.49], ["O", 0.9121, 0.7563, 0.3511], ["O", 0.1788, 0.8869, 0.3457], ["O", 0.8244, 0.6365, 0.8571], ["O", 0.3854, 0.8442, 0.2847], ["O", 0.1993, 0.275, 0.627], ["Hf", 0.5863, 0.3189, 0.7581], ["O", 0.6331, 0.7934, 0.3358], ["Al", 0.8655, 0.8833, 0.0746], ["O", 0.3218, 0.1427, 0.2858], ["Al", 0.0431, 0.2574, 0.2505], ["Hf", 0.7146, 0.6647, 0.0095], ["O", 0.9851, 0.1476, 0.7131], ["O", 0.2369, 0.3502, 0.9222], ["O", 0.9839, 0.6079, 0.7071], ["O", 0.669, 0.4207, 0.4143], ["Hf", 0.3927, 0.0524, 0.9044], ["Al", 0.4814, 0.0793, 0.5942], ["O", 0.873, 0.7219, 0.1123], ["O", 0.5159, 0.9915, 0.4568], ["O", 0.7457, 0.0985, 0.0188], ["O", 0.5477, 0.6465, 0.5439], ["Al", 0.829, 0.6768, 0.6916], ["O", 0.7324, 0.513, 0.097], ["O", 0.9577, 0.9832, 0.9779], ["O", 0.644, 0.2788, 0.1237], ["O", 0.5834, 0.2146, 0.6101], ["O", 0.0802, 0.7446, 0.9047], ["O", 0.8911, 0.8243, 0.6805], ["O", 0.7706, 0.2649, 0.7727], ["O", 0.0898, 0.5943, 0.2051], ["O", 0.1061, 0.832, 0.1112], ["Al", 0.0369, 0.8537, 0.6381], ["O", 0.9847, 0.9505, 0.5232], ["O", 0.4028, 0.1805, 0.0483], ["Al", 0.1868, 0.5013, 0.3851], ["Al", 0.2918, 0.4063, 0.6289], ["Al", 0.9827, 0.6242, 0.8643], ["O", 0.8761, 0.5146, 0.3163], ["O", 0.1425, 0.2241, 0.1267], ["O", 0.2261, 0.5288, 0.6953], ["O", 0.5083, 0.3969, 0.9303], ["O", 0.3193, 0.5834, 0.9483], ["O", 0.5154, 0.9176, 0.9181], ["Al", 0.3567, 0.4411, 0.8803], ["Hf", 0.6964, 0.1076, 0.1928], ["Al", 0.6541, 0.5309, 0.5281], ["Hf", 0.2363, 0.228, 0.4411], ["O", 0.8063, 0.9487, 0.2143], ["O", 0.563, 0.9521, 0.6669], ["O", 0.3111, 0.7487, 0.098], ["O", 0.5363, 0.1729, 0.8694], ["O", 0.3792, 0.8255, 0.5337], ["O", 0.1351, 0.3585, 0.3298], ["O", 0.2963, 0.4083, 0.4707], ["O", 0.3026, 0.8692, 0.8844], ["O", 0.2618, 0.636, 0.3846], ["Al", 0.5316, 0.8405, 0.2219], ["Al", 0.2772, 0.1447, 0.1365], ["Al", 0.8388, 0.9771, 0.5978], ["Hf", 0.7016, 0.2455, 0.457], ["O", 0.8093, 0.1299, 0.5507], ["O", 0.3587, 0.0411, 0.713], ["O", 0.0603, 0.5336, 0.4874], ["O", 0.9707, 0.2557, 0.9147], ["O", 0.2639, 0.9937, 0.087], ["O", 0.1249, 0.9323, 0.745], ["Al", 0.095, 0.9991, 0.4215], ["Al", 0.5545, 0.6357, 0.7188], ["O", 0.5455, 0.003, 0.209], ["O", 0.5789, 0.6468, 0.8844], ["Al", 0.7879, 0.8464, 0.3448], ["Hf", 0.1301, 0.9255, 0.9491], ["Hf", 0.4275, 0.7365, 0.9542], ["Hf", 0.5781, 0.8317, 0.5193], ["O", 0.869, 0.3533, 0.5383], ["O", 0.1576, 0.7569, 0.6041], ["O", 0.7527, 0.8478, 0.9652], ["O", 0.7494, 0.9, 0.4919]]}, "structure_after_r2scan": {"lattice_angstrom": [[11.429, 0.416, 0.301], [0.416, 10.961, 0.155], [0.301, 0.155, 11.027]], "sites_fractional": [["Hf", 0.8548, 0.131, 0.8738], ["Al", 0.2538, 0.8561, 0.1935], ["Hf", 0.1573, 0.1222, 0.7073], ["O", 0.0746, 0.1466, 0.3498], ["Al", 0.4572, 0.0936, 0.3455], ["O", 0.431, 0.7143, 0.7614], ["Al", 0.9541, 0.6643, 0.2468], ["Hf", 0.3037, 0.8347, 0.6984], ["O", 0.5802, 0.1808, 0.3427], ["O", 0.6274, 0.4803, 0.6946], ["O", 0.9535, 0.3541, 0.1642], ["Hf", 0.6541, 0.9185, 0.8191], ["O", 0.5604, 0.7459, 0.1014], ["O", 0.4112, 0.3648, 0.7036], ["O", 0.8165, 0.5894, 0.5752], ["O", 0.1873, 0.0645, 0.5332], ["Hf", 0.1696, 0.6488, 0.0547], ["O", 0.6841, 0.7565, 0.7216], ["Al", 0.4966, 0.2532, 0.9916], ["Hf", 0.8021, 0.4154, 0.2456], ["Al", 0.1277, 0.5991, 0.6303], ["Al", 0.8769, 0.2405, 0.6328], ["O", 0.0518, 0.5224, 0.9858], ["O", 0.7851, 0.0139, 0.749], ["Hf", 0.0773, 0.3381, 0.9898], ["O", 0.7801, 0.2334, 0.2798], ["O", 0.1895, 0.0898, 0.8891], ["Al", 0.3071, 0.7833, 0.4085], ["Al", 0.9301, 0.5048, 0.4881], ["O", 0.3881, 0.1788, 0.4908], ["O", 0.9163, 0.7768, 0.3474], ["O", 0.1868, 0.8892, 0.3477], ["O", 0.8341, 0.6336, 0.8702], ["O", 0.3908, 0.8408, 0.281], ["O", 0.1938, 0.28, 0.6246], ["Hf", 0.5777, 0.3081, 0.7509], ["O", 0.64, 0.8023, 0.3374], ["Al", 0.8483, 0.887, 0.0655], ["O", 0.3204, 0.1446, 0.2851], ["Al", 0.0562, 0.2714, 0.251], ["Hf", 0.7134, 0.6631, 0.018], ["O", 0.9825, 0.1481, 0.7099], ["O", 0.2217, 0.3487, 0.8912], ["O", 0.9992, 0.6044, 0.7231], ["O", 0.6902, 0.4217, 0.4286], ["Hf", 0.3734, 0.0404, 0.9019], ["Al", 0.4699, 0.0813, 0.5936], ["O", 0.8756, 0.7236, 0.1123], ["O", 0.5008, 0.9875, 0.4581], ["O", 0.7382, 0.0986, 0.0017], ["O", 0.577, 0.6547, 0.5575], ["Al", 0.8401, 0.6793, 0.7069], ["O", 0.7312, 0.5138, 0.1215], ["O", 0.9488, 0.9756, 0.9713], ["O", 0.5869, 0.2634, 0.1064], ["O", 0.5783, 0.2026, 0.6016], ["O", 0.0813, 0.7416, 0.9121], ["O", 0.8996, 0.8214, 0.6756], ["O", 0.7648, 0.2622, 0.7553], ["O", 0.1023, 0.5965, 0.2218], ["O", 0.1184, 0.8269, 0.1145], ["Al", 0.043, 0.8558, 0.6449], ["O", 0.9918, 0.9547, 0.5266], ["O", 0.3736, 0.1754, 0.0288], ["Al", 0.1861, 0.518, 0.3692], ["Al", 0.2975, 0.3948, 0.6101], ["Al", 0.988, 0.6254, 0.8808], ["O", 0.8913, 0.5346, 0.3327], ["O", 0.1446, 0.2243, 0.122], ["O", 0.2432, 0.5195, 0.6992], ["O", 0.4794, 0.3859, 0.9032], ["O", 0.3122, 0.5796, 0.9389], ["O", 0.5004, 0.905, 0.9218], ["Al", 0.3323, 0.4458, 0.8423], ["Hf", 0.676, 0.1248, 0.1773], ["Al", 0.6792, 0.5295, 0.5458], ["Hf", 0.229, 0.2335, 0.4376], ["O", 0.7915, 0.9564, 0.2041], ["O", 0.5595, 0.9562, 0.6682], ["O", 0.3169, 0.7252, 0.1076], ["O", 0.5267, 0.1505, 0.8577], ["O", 0.3846, 0.8148, 0.5376], ["O", 0.1383, 0.3689, 0.3257], ["O", 0.2906, 0.4098, 0.4549], ["O", 0.2956, 0.8589, 0.889], ["O", 0.2696, 0.6413, 0.3822], ["Al", 0.5362, 0.8468, 0.225], ["Al", 0.273, 0.1336, 0.1405], ["Al", 0.8412, 0.9743, 0.5917], ["Hf", 0.6895, 0.2368, 0.4513], ["O", 0.8158, 0.1348, 0.5367], ["O", 0.3474, 0.0336, 0.7107], ["O", 0.0744, 0.5477, 0.4948], ["O", 0.9553, 0.2584, 0.9202], ["O", 0.2666, 0.9849, 0.0881], ["O", 0.1245, 0.9313, 0.7476], ["Al", 0.1, 0.0049, 0.4236], ["Al", 0.5737, 0.638, 0.7344], ["O", 0.5389, 0.0106, 0.2086], ["O", 0.5863, 0.6295, 0.9007], ["Al", 0.7852, 0.8597, 0.3389], ["Hf", 0.1227, 0.9227, 0.9526], ["Hf", 0.4313, 0.7254, 0.9616], ["Hf", 0.5857, 0.8372, 0.5239], ["O", 0.9081, 0.3557, 0.5317], ["O", 0.1668, 0.7528, 0.6147], ["O", 0.7412, 0.8473, 0.9654], ["O", 0.748, 0.9108, 0.4906]]}, "run_times": ["r²SCAN and HSE06 on the channel's crystal in our DFT code (8 atoms): 26 s on 16 vCPUs (Intel Xeon).", "melt, quench and vibrations of the glass with PET-MAD, 6 runs (108 atoms): 1,012 to 2,528 s each on 4 vCPUs (AMD EPYC, Intel Xeon).", "r²SCAN relaxation of the glass in our DFT code, 6 runs (108 atoms): 90 to 277 s each on 16 vCPUs (AMD EPYC, Intel Xeon).", "levels of the glass in our DFT code, once with HSE06 and twice with dielectric-dependent PBE0, 6 runs (108 atoms): 257 to 540 s each on 16 vCPUs (AMD EPYC, Intel Xeon).", "melt and quench of the insulator on the channel with PET-MAD, 10 runs (231 atoms): 638 to 1,992 s each on 16 vCPUs (AMD EPYC, Intel Xeon).", "r²SCAN relaxation of the stack in our DFT code, 10 runs (231 atoms): 104 to 374 s each on 16 vCPUs (AMD EPYC, Intel Xeon)."]}